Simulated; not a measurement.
{"series": "(Cp)* → cyclo[CCHCHCHCH]* + H* (Cp is cyclopentadienyl, C5H5) on δ-Ni₂Si(100)", "what_changes": "the layer that covers the face", "about": "These values are gathered from the members' own records, and the series may have further members that aren't given here. A pair of members is compared in the methods that have both. The methods disagree on it if two put it in opposite orders, each by more than any stated margin, and it's otherwise too close to tell if one is within that margin. Signs are counted likewise. A percentage is null where the mean size is within the margin. Agreement between methods doesn't show that they're right.", "quantities": [{"quantity": "the top above the reactants, in eV", "methods_and_checks": ["Plane-wave PAW DFT. rev-vdW-DF2 made the structures and vibrations, from starts that learned potentials proposed, and r²SCAN+rVV10, optB88-vdW and RPBE are single points on those structures. optB88-vdW is close kin to rev-vdW-DF2, so their agreement shows little. RPBE has no dispersion, so it binds large fragments too weakly, to the slab and to each other. A star marks what is adsorbed. Energies are electronic, with no zero-point energy unless they say so. PET-MAD ran with D3 dispersion. A covered cell keeps its whole layer, and no barrier to getting through that is counted. Against 15 barriers of small molecules on Ru, Rh, Ir and NiAl, derived from measurements (three are those of functionals that match molecular beams, one of them RPBE), the mean absolute error was 0.41 eV (46% of the mean size) in rev-vdW-DF2, 0.50 (55%) in r²SCAN+rVV10, 0.35 (39%) in optB88-vdW and 0.16 (18%) in RPBE. On average rev-vdW-DF2 put the 7 from the gas 0.56 eV (77%) too low, the 5 splittings on the surface 0.29 eV (31%) too low and the 3 recombinations 0.28 eV (22%) too high. In rev-vdW-DF2, 29 differences between them of over 0.2 eV (0.87 on average) were 58% off, and 86% had the right sign. So rev-vdW-DF2 missed our pass mark (0.2 eV and 25%, with differences under 50% off and 85% right in sign). RPBE met it. Trends between faces are barely tested. No measured case had a halogen, a precursor or a large ligand, or was on Mo or a silicide. That check is of clean faces. Among spectators only two values were checked, water's binding among O on Ru and CO's barrier to burning among O on Rh (with 0.44 of a layer, against the measured 0.5), and the mean absolute error was 0.18 eV (20% of the mean size) in rev-vdW-DF2, 0.33 (37%) in r²SCAN+rVV10, 0.18 (21%) in optB88-vdW and 0.27 (30%) in RPBE. These are too few for a pass."], "members": [{"member": "none", "rev-vdW-DF2": 1.02, "r²SCAN+rVV10": 0.87, "optB88-vdW": 1.11, "RPBE": 1.07}, {"member": "Si*, 16 in the cell, or 15.3 a nm²", "note": "Its own record lists doubts.", "rev-vdW-DF2": 1.48, "r²SCAN+rVV10": 1.39, "optB88-vdW": 1.65, "RPBE": 1.29}], "agreement": {"margin": 0.05, "all methods but RPBE": {"on_each_member's_sign": {"agree": 2, "disagree": 0}, "on_each_pair's_order": {"agree": 1, "disagree": 0}}, "all methods": {"on_each_member's_sign": {"agree": 2, "disagree": 0}, "on_each_pair's_order": {"agree": 1, "disagree": 0}}, "r²SCAN+rVV10 against rev-vdW-DF2": {"on_each_member's_sign": {"agree": 2, "disagree": 0}, "on_each_pair's_order": {"agree": 1, "disagree": 0}, "mean_difference": -0.12, "mean_absolute_difference_as_percent_of_the_mean_size": 9.6, "mean_absolute_difference_in_changes_between_members_as_percent_of_their_mean_size": 13.0}, "optB88-vdW against rev-vdW-DF2": {"on_each_member's_sign": {"agree": 2, "disagree": 0}, "on_each_pair's_order": {"agree": 1, "disagree": 0}, "mean_difference": 0.13, "mean_absolute_difference_as_percent_of_the_mean_size": 10.4, "mean_absolute_difference_in_changes_between_members_as_percent_of_their_mean_size": 17.4}, "RPBE against rev-vdW-DF2": {"on_each_member's_sign": {"agree": 2, "disagree": 0}, "on_each_pair's_order": {"agree": 1, "disagree": 0}, "mean_difference": -0.07, "mean_absolute_difference_as_percent_of_the_mean_size": 9.6, "mean_absolute_difference_in_changes_between_members_as_percent_of_their_mean_size": 52.2}}}]}